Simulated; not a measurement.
{"formula": "La4NiAl", "space_group": "P2_1/m", "property": "magnetic ground state among collinear orders", "method": {"name": "r²SCAN", "program": "dft", "known_error": "On metals with no moment on V to Ni or in an f shell in our tests, it told rightly whether a magnet has a net moment or is an antiferromagnet in 4 of 7, gave moments to 7 of 18 that have no magnetic order, and made weak magnets' moments several times too large. Its competing phases and elements may have used any of our builds. Put on one zero, their energies agreed within 0.13 meV per atom in nine of ten, but about one magnetic run in fifty ended in another state."}, "notes": ["The moments are spins alone, and a site's is that within a sphere whose radius is about 0.4 of its atom's shortest bond.", "A label such as La1 counts that element's sites, in the structure's order.", "The polarisation is averaged over about 0.1 eV."], "caution": "Some of these results are doubtful; see the notes after them.", "values": {"magnetic_order": "ferromagnetic", "kind_of_order_is_decided_in_this_method": false, "net_moment_μB_per_formula_unit": 0.42, "magnetisation_T": 0.028, "site_moments_μB": {"La1": 0.03, "La2": 0.06}, "spin_polarisation_at_fermi_level_percent": 8, "list_of_orders": [{"order": "parallel spins", "energy_meV_per_magnetic_atom": 0}, {"order": "no moments", "energy_meV_per_magnetic_atom": 3.3}]}, "structure": {"cell": {"a": 5.739, "b": 7.179, "c": 8.65, "beta": 102.47}, "sites": [["La", "2e", 0.1135, 0.25, 0.0361], ["La", "2e", 0.7863, 0.25, 0.6068], ["La", "4f", 0.3608, 0.5095, 0.7598], ["Ni", "2e", 0.6423, 0.25, 0.9514], ["Al", "2e", 0.2229, 0.25, 0.4144]], "relaxed_in": "r²SCAN", "starting_structure": "a calculated one from the Alexandria database"}, "ground_state": {"method": "r²SCAN", "program": "dft", "energy_above_hull_meV_per_atom": 58}, "notes_on_the_results": {"notes": ["By their coarse meshes of k-points, the list's energies can be several meV off.", "The magnetic order is undecided, since a rougher run with opposed spins, which are slight within the atomic spheres, ended near or below parallel spins and wasn't followed up. The values are for the lowest of the other states. DFT often gives a metal weak moments that the real one lacks, so this one's may not be real.", "No state is clearly lower than this one, of those found from 11 collinear starts. The list's distances and energies, per magnetic atom, are from rougher runs with fewer k-points, on the structure relaxed from parallel spins. With the full k-points, and relaxed only where that promised a gain, the best other state lies 4.6 meV per magnetic atom higher. Most of the moment lies outside the spheres of the atoms that count as magnetic, so these energies aren't couplings between those atoms' spins. One rougher run, whose opposed spins are slight within the atomic spheres, ended 0.3 meV per magnetic atom below parallel spins, and isn't counted among the other states. So parallel spins may lead by less or not at all. The atoms that count as magnetic here are half of the La."]}}